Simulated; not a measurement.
{"material": "amorphous La₂Si₂O₇", "defect": "C in place of O", "method": "These results are calculated by density functional theory, in the hybrid HSE06 unless a key names another functional. The film is modelled by 6 periodic cells, with no surface, which were chosen from 8 for a low energy, a wide gap and few dangling bonds. First the learned potential PET-MAD-S 1.6 quenched them from the melt at about 70 K/ps, with springs to keep hot anions from pairing. r²SCAN then aged each by keeping whichever of over 100 local disturbances lowered it, and r²SCAN+rVV10 relaxed it to zero stress. Plain r²SCAN then relaxed its atoms once more. Each site is a random O atom of a cell. The film only relaxes about the defect, and isn't melted or annealed with it, so an impurity that was there during growth may be bonded otherwise. Our plane-wave PAW DFT code relaxed each charge at fixed volume and spin, first in r²SCAN (500 eV) from distorted starts and from the neighbouring charges' structures, and then in HSE06 (450 eV) from the best of those, at Γ. Spin–orbit coupling and zero-point motion are left out. Charged cells have Kumagai and Oba's correction, and vertical levels that of Gake et al., both in our own code, with the film's dielectric constants from perturbation theory in r²SCAN, at Γ in one to three of its cells.", "known_error": "In our tests, mostly on vacancies, H and main-group guests in oxides and nitrides, a site's thermodynamic level in HSE06 moved by 0.05 eV in VASP at the same structures (root mean square), by 0.2 in a cell four times as large, and by 0.2 with 60% more starts, which moved a mean of six sites by 0.1. Most hardly moved, and a few by 1 eV or more. Those starts moved HSE06's vertical levels by 0.4 eV, and formation energies in both HSE06 and r²SCAN by 0.2, apart from two sites in Si₃N₄. Where we compared them, HSE06's gaps of such cells lay from about 1.5 eV under measured ones (SiO₂ and AlN) to about 1 over (Nb₂O₅), so whether a level near an edge is in a real film's gap isn't settled.", "check_against_measurements": "In HSE06, eleven vertical levels in amorphous oxides were 0.9 eV from measured absorption, photoemission and detrapping energies (root mean square), which misses our bar of 0.6, though an absorption also has the attraction that these leave out. The error in a change was 1.2 eV, against 2.1 for predicting none. HSE06's thermodynamic levels in two silicate glasses failed against redox potentials in melts: under 80% of pairs were in order, and changes were worse than predicting none. A melt compensates each charge and these cells don't, and the errors follow the defect's charge, by about 1 eV for each unit.", "definitions": "A level is the Fermi level at which two relaxed charges are equal in energy, whatever barrier lies between them. A vertical level keeps the atoms of its first charge, and has no attraction between electron and hole. Each method's edges are its own highest filled and lowest empty levels of the same cell with nothing added. They can be tail states, and they and the film's own traps can lie on the miscoordinated atoms that a fast quench leaves. U is the level at which a charge gains an electron less that at which it loses one. It is given only at sites where every carrier is on or beside the defect, so its mean needn't be the difference of the mean levels. A carrier counts as spread if under about half of it lies in a sphere of 15 atoms' volume. So small a cell can't hold a shallow, hydrogen-like state. A state with no unpaired electron is spin-restricted. Each method has its own state of each charge, which is the lowest that it found, except that one with a spread carrier has to be 0.7 eV lower to count, and one with a carrier trapped elsewhere 0.5 eV. Charges that weren't tried can be lower, as the film itself can trap further carriers. A bond is any contact within 0.45 Å of the covalent radii's sum that no third atom bridges at over 80°. Formation energies have the Fermi level at the method's own valence edge, and exchange atoms with graphite and O₂ molecules. They leave out what the glass itself gained, where undoing the defect shows a gain. An atom's spin or share is that in its Voronoi cell.", "charges_tried": ["+2", "+1", "0", "−1", "−2"], "site": "4 of 6", "place_angstrom": [0.26, 9.03, 6.87], "bonds_of_the_O_that_was_there_in_r2scan": "Si at 1.61, La at 2.33, La at 2.46, La at 2.74 Å", "the_host_cells_atoms_by_number_of_bonds_in_r2scan": {"La": {"7": 9, "8": 11}, "O": {"2": 6, "3": 37, "4": 27}, "Si": {"4": 20}}, "structure_before_relaxing_made_from_the_r2scan_host": {"lattice_angstrom": [[11.594, 0.433, 0.045], [0.423, 11.785, 0.27], [0.039, 0.266, 11.547]], "positions_angstrom": {"La1": [11.69, 1.93, 10.13], "La2": [5.4, 6.69, 3.81], "La3": [5.54, 3.78, 9.03], "La4": [1.68, 7.11, 2.46], "La5": [2.42, 5.55, 10.55], "La6": [10.77, 10.12, 4.49], "La7": [8.14, 5.8, 6.64], "La8": [7.86, 1.91, 0.59], "La9": [6.94, 9.87, 1.71], "La10": [2.31, 8.51, 5.87], "La11": [8.22, 9.17, 9.61], "La12": [11.23, 7.42, 8.13], "La13": [4.3, 11.31, -0.35], "La14": [8.88, 5.69, 10.52], "La15": [5.72, 9.76, 6.34], "La16": [11.24, 1.86, 6.17], "La17": [9.52, 6.13, 2.95], "La18": [7.69, 0.69, 6.08], "La19": [2.5, 3.75, 3.77], "La20": [3.79, 1.37, 6.9], "O21": [11.83, 5.57, 4.06], "O22": [1.17, 5.06, 8.59], "O23": [5.04, 6.18, 0.65], "O24": [7.42, 1.89, 9.53], "O25": [5.51, 12.78, 9.32], "O26": [6.96, 2.61, 4.5], "O27": [6.04, 2.8, 6.89], "O28": [5.96, 5.86, 8.06], "O29": [0.39, 9.15, 11.38], "O30": [3.55, 8.46, 3.29], "O31": [6.94, 7.68, 5.48], "O32": [5.33, 1.5, 0.43], "O33": [8.02, 8.3, 3.1], "O34": [1.81, 0.94, 11.66], "O35": [9.4, 1.95, 4.73], "O36": [0.67, 3.67, 10.91], "O37": [2.05, 1.39, 5.09], "O38": [5.17, 3.83, 1.8], "O39": [0.91, 8.43, 4.11], "O40": [6.08, 4.99, 5.26], "O41": [8.93, 7.01, 8.53], "O42": [1.37, 4.0, 6.07], "O43": [10.89, 7.77, 1.8], "O44": [10.59, 5.49, 6.58], "O45": [0.71, 11.15, 8.43], "O46": [10.34, 11.55, 6.72], "O47": [8.82, 4.54, 4.57], "O48": [3.11, 2.29, 1.72], "O49": [8.54, 3.02, 2.39], "O50": [0.53, 2.5, 1.81], "O51": [6.31, 8.57, 8.31], "O52": [4.29, 7.69, 7.0], "O53": [1.46, 4.9, 1.29], "O54": [5.73, 9.53, 3.85], "O55": [9.49, 2.04, 7.83], "O56": [4.49, 10.74, 1.95], "O57": [4.0, 3.8, 10.99], "O58": [3.32, 5.77, 3.69], "O59": [3.26, 3.56, 8.01], "O60": [9.45, 9.68, 0.51], "O61": [6.91, 4.52, 11.41], "O62": [11.02, 10.83, 2.35], "O63": [8.01, 4.22, 8.55], "O64": [0.96, 11.17, 5.2], "O65": [8.16, 10.04, 5.28], "O66": [7.0, 11.34, 10.95], "O67": [2.44, 0.51, 9.03], "O68": [9.53, 3.19, 10.31], "O69": [7.12, 7.39, 10.9], "O70": [3.52, 10.73, 4.56], "O71": [10.12, 7.74, 10.82], "O72": [5.87, 11.94, 6.24], "O73": [5.31, 8.88, 0.04], "O74": [7.66, 11.35, 8.43], "O75": [1.63, 0.33, 2.7], "O76": [1.45, 7.59, 9.46], "O77": [4.32, 2.97, 4.97], "O78": [2.56, 7.76, 11.76], "O79": [3.18, 10.48, 7.41], "O80": [9.88, 0.77, 11.46], "O81": [1.09, 6.57, 6.18], "O82": [2.54, 9.91, 10.04], "O83": [10.27, 9.83, 8.85], "O84": [8.49, 11.58, 1.96], "O85": [7.05, 5.7, 2.22], "O86": [4.61, 7.21, 9.77], "O87": [10.37, 4.9, 1.03], "O88": [0.79, 2.45, 7.99], "O89": [9.53, 7.72, 5.08], "Si90": [0.27, 3.86, 0.87], "Si91": [10.62, 8.49, 0.39], "Si92": [7.01, 12.23, 9.6], "Si93": [9.93, 11.14, 1.26], "Si94": [1.67, 3.8, 7.73], "Si95": [8.14, 8.49, 4.73], "Si96": [11.13, 10.62, 7.77], "Si97": [1.75, 8.6, 10.66], "Si98": [2.35, 10.9, 8.71], "Si99": [4.25, 9.9, 3.3], "Si100": [8.48, 3.08, 3.99], "Si101": [5.8, 3.42, 5.39], "Si102": [5.27, 7.3, 8.23], "Si103": [6.13, 5.0, 1.11], "Si104": [5.52, 7.63, 11.11], "Si105": [1.83, 0.02, 4.26], "Si106": [8.7, 2.83, 8.96], "Si107": [11.91, 5.7, 5.68], "Si108": [1.73, 1.4, 1.53], "Si109": [4.41, 2.76, 0.8], "C110": [0.26, 9.03, 6.87]}}, "gap_in_hse06_ev": 5.71, "gap_in_r2scan_ev": 4.49, "levels": [{"charges": "+2/+1", "above_valence_edge_in_hse06_ev": 3.29, "below_conduction_edge_in_hse06_ev": 2.43, "above_valence_edge_in_r2scan_ev": 2.34}, {"charges": "+1/0", "above_valence_edge_in_hse06_ev": 3.77, "below_conduction_edge_in_hse06_ev": 1.94, "above_valence_edge_in_r2scan_ev": 2.95, "notes_on_hse06": ["Here neither charge is the lowest anywhere in the gap."]}, {"charges": "0/−1", "above_valence_edge_in_hse06_ev": 2.29, "below_conduction_edge_in_hse06_ev": 3.43, "above_valence_edge_in_r2scan_ev": 1.4}, {"charges": "−1/−2", "above_valence_edge_in_hse06_ev": 3.4, "below_conduction_edge_in_hse06_ev": 2.31, "above_valence_edge_in_r2scan_ev": 2.68}, {"charges": "+1/−1", "above_valence_edge_in_hse06_ev": 3.03, "below_conduction_edge_in_hse06_ev": 2.68, "above_valence_edge_in_r2scan_ev": 2.17}, {"charges": "+2/−1", "above_valence_edge_in_hse06_ev": 3.11, "below_conduction_edge_in_hse06_ev": 2.6, "above_valence_edge_in_r2scan_ev": 2.23}], "vertical_levels": [{"from_charge": "+2", "to_charge": "+1", "above_valence_edge_in_hse06_ev": 4.84, "below_conduction_edge_in_hse06_ev": 0.88}, {"from_charge": "+1", "to_charge": "+2", "above_valence_edge_in_hse06_ev": 1.51, "below_conduction_edge_in_hse06_ev": 4.2}, {"from_charge": "+1", "to_charge": "0", "above_valence_edge_in_hse06_ev": 5.24, "below_conduction_edge_in_hse06_ev": 0.47}, {"from_charge": "0", "to_charge": "+1", "above_valence_edge_in_hse06_ev": 0.85, "below_conduction_edge_in_hse06_ev": 4.86}, {"from_charge": "−1", "to_charge": "0", "above_valence_edge_in_hse06_ev": 0.8, "below_conduction_edge_in_hse06_ev": 4.91}, {"from_charge": "−1", "to_charge": "−2", "above_valence_edge_in_hse06_ev": 4.57, "below_conduction_edge_in_hse06_ev": 1.14}, {"from_charge": "−2", "to_charge": "−1", "above_valence_edge_in_hse06_ev": 2.22, "below_conduction_edge_in_hse06_ev": 3.49}], "u_by_charge_in_hse06_ev": {"+1": 0.49, "0": -1.48, "−1": 1.12}, "states_in_hse06": [{"charge": "+2", "unpaired_electrons": 0, "carriers": "on or beside the defect", "lowest_of_the_charges_tried_at_fermi_levels": "below 3.11 eV", "formation_energy_in_r2scan_ev": 3.37, "correction_included_in_hse06_ev": 0.34, "bonds_of_the_added_C": "O at 1.25, Si at 1.86, La at 2.49, La at 3.04 Å", "new_bonds_between_anions": ["O39–C110 at 1.26 Å"], "other_minima": [{"uncorrected_energy_over_this_in_hse06_ev": 0.14, "unpaired_electrons": 0}, {"uncorrected_energy_over_this_in_hse06_ev": 0.29, "unpaired_electrons": 2}], "unpaired_electrons_tried_in_either_method": [0, 2], "starts": {"HSE06": 3, "r²SCAN": 16}, "largest_force_ev_per_angstrom": 0.028, "relaxed_positions_of_atoms_that_moved_over_0.15_angstrom": {"La2": [5.56, 6.72, 3.81], "La4": [1.52, 7.31, 2.29], "La6": [10.34, 11.08, 4.24], "La8": [7.88, 1.76, 0.44], "La10": [2.61, 8.06, 5.69], "La11": [8.36, 9.08, 9.55], "La15": [5.64, 9.74, 6.58], "La16": [10.96, 2.5, 5.93], "La17": [9.53, 5.89, 3.01], "La18": [7.56, 0.86, 6.3], "La19": [2.56, 3.99, 3.76], "La20": [3.69, 1.33, 6.75], "O23": [5.28, 6.27, 0.89], "O24": [7.41, 1.86, 9.38], "O29": [0.48, 8.98, 11.52], "O30": [2.57, 9.1, 3.2], "O31": [6.9, 7.76, 5.64], "O33": [7.53, 8.29, 3.16], "O34": [1.89, 1.12, 11.64], "O35": [9.14, 1.5, 4.47], "O37": [1.99, 1.77, 4.92], "O39": [0.4, 9.1, 5.17], "O40": [6.23, 5.02, 5.24], "O42": [1.47, 4.15, 6.06], "O43": [10.75, 7.67, 1.81], "O44": [10.6, 5.29, 6.56], "O46": [10.22, 11.82, 6.87], "O47": [9.12, 4.07, 4.59], "O48": [3.09, 2.44, 1.78], "O49": [8.4, 2.87, 2.28], "O51": [6.36, 8.48, 8.45], "O52": [4.21, 7.71, 7.3], "O53": [1.41, 5.04, 1.26], "O54": [4.81, 9.04, 4.39], "O55": [9.25, 2.41, 7.52], "O56": [4.65, 10.68, 2.27], "O58": [3.19, 6.26, 3.86], "O60": [9.5, 9.61, 0.36], "O62": [11.15, 10.63, 2.19], "O63": [7.89, 4.33, 8.7], "O64": [0.62, 11.82, 5.07], "O65": [8.28, 10.0, 5.11], "O66": [7.08, 11.51, 11.11], "O68": [9.56, 3.11, 10.18], "O69": [7.27, 7.4, 10.96], "O70": [3.3, 11.09, 4.7], "O71": [10.23, 7.67, 10.72], "O73": [5.45, 8.91, 0.12], "O74": [7.58, 11.22, 8.52], "O77": [4.3, 3.17, 4.98], "O79": [3.31, 10.55, 7.5], "O80": [9.97, 0.69, 11.35], "O81": [0.85, 6.66, 6.07], "O83": [10.39, 9.62, 8.45], "O84": [8.71, 11.49, 1.99], "O85": [7.21, 5.52, 2.38], "O86": [4.73, 7.12, 9.97], "O88": [0.73, 2.51, 7.87], "O89": [9.3, 7.39, 4.89], "Si93": [10.06, 11.03, 1.12], "Si96": [11.15, 10.75, 7.6], "Si99": [3.84, 10.04, 3.5], "Si100": [8.38, 2.82, 3.86], "Si102": [5.3, 7.25, 8.4], "Si103": [6.24, 4.95, 1.23], "Si104": [5.68, 7.64, 11.25], "Si105": [1.65, 0.36, 4.22], "Si108": [1.73, 1.55, 1.51], "C110": [0.56, 9.27, 6.4]}}, {"charge": "+1", "unpaired_electrons": 1, "carriers": "on or beside the defect", "formation_energy_in_r2scan_ev": 5.71, "correction_included_in_hse06_ev": 0.07, "bonds_of_the_added_C": "O at 1.35, Si at 1.81, La at 2.44, La at 2.70 Å", "new_bonds_between_anions": ["O39–C110 at 1.35 Å"], "atoms_with_most_spin": [{"atom": "C110", "spin": 0.61}, {"atom": "O39", "spin": 0.19, "from_the_added_atom_angstrom": 1.3, "bonds": "C at 1.35, La at 2.31, La at 2.37 Å"}], "other_minima": [{"uncorrected_energy_over_this_in_hse06_ev": 1.35, "unpaired_electrons": 1}], "unpaired_electrons_tried_in_either_method": [1, 3], "starts": {"HSE06": 2, "r²SCAN": 23}, "largest_force_ev_per_angstrom": 0.026, "relaxed_positions_of_atoms_that_moved_over_0.15_angstrom": {"La6": [10.4, 10.95, 4.41], "La8": [7.84, 1.73, 0.42], "La9": [6.8, 9.94, 1.87], "La10": [2.5, 8.49, 5.92], "La15": [5.82, 9.73, 6.49], "La16": [11.0, 2.43, 5.94], "La17": [9.53, 5.96, 3.02], "La18": [7.59, 0.9, 6.31], "La19": [2.6, 3.91, 3.74], "O23": [5.26, 6.21, 0.85], "O24": [7.42, 1.83, 9.31], "O30": [2.75, 8.94, 3.28], "O33": [7.7, 8.21, 3.13], "O35": [9.2, 1.47, 4.47], "O37": [2.07, 1.68, 4.95], "O39": [0.35, 8.93, 5.04], "O40": [6.28, 5.02, 5.25], "O45": [0.72, 10.98, 8.48], "O46": [10.24, 11.92, 6.97], "O47": [9.25, 4.04, 4.5], "O49": [8.39, 2.79, 2.26], "O51": [6.41, 8.5, 8.42], "O52": [4.29, 7.78, 7.22], "O54": [5.2, 9.24, 4.07], "O55": [9.18, 2.57, 7.41], "O56": [4.51, 10.77, 2.1], "O58": [3.33, 6.05, 3.67], "O62": [11.08, 10.66, 2.28], "O63": [7.85, 4.35, 8.74], "O64": [0.7, 11.74, 5.14], "O65": [8.2, 9.96, 5.15], "O66": [7.04, 11.48, 11.05], "O68": [9.57, 3.07, 10.12], "O69": [7.26, 7.33, 10.94], "O70": [3.35, 10.98, 4.68], "O73": [5.5, 8.86, 0.19], "O74": [7.54, 11.2, 8.46], "O77": [4.36, 3.14, 4.96], "O83": [10.31, 9.72, 8.61], "O84": [8.6, 11.47, 2.0], "O85": [7.19, 5.5, 2.37], "O86": [4.72, 7.18, 9.94], "O89": [9.36, 7.41, 4.96], "Si96": [11.09, 10.71, 7.6], "Si99": [3.92, 10.03, 3.41], "Si100": [8.46, 2.79, 3.84], "Si102": [5.31, 7.3, 8.38], "Si103": [6.24, 4.91, 1.22], "Si104": [5.69, 7.6, 11.24], "Si105": [1.7, 0.29, 4.25], "Si106": [8.61, 2.94, 8.84], "C110": [0.18, 9.09, 6.37]}}, {"charge": "0", "unpaired_electrons": 0, "carriers": "on or beside the defect", "formation_energy_in_r2scan_ev": 8.66, "bonds_of_the_added_C": "O at 1.57, Si at 1.86, Si at 1.88, La at 2.62 Å", "new_bonds_between_anions": ["O64–C110 at 1.57 Å"], "other_minima": [{"uncorrected_energy_over_this_in_hse06_ev": 0.11, "unpaired_electrons": 0}, {"uncorrected_energy_over_this_in_hse06_ev": 0.16, "unpaired_electrons": 2}], "unpaired_electrons_tried_in_either_method": [0, 2], "starts": {"HSE06": 3, "r²SCAN": 22}, "largest_force_ev_per_angstrom": 0.035, "relaxed_positions_of_atoms_that_moved_over_0.15_angstrom": {"La10": [2.43, 8.3, 5.76], "La11": [8.3, 9.18, 9.46], "La15": [5.89, 9.84, 6.27], "La16": [11.11, 2.11, 6.35], "La18": [7.76, 0.8, 5.99], "O23": [4.95, 6.12, 0.41], "O29": [0.41, 9.23, 11.21], "O31": [7.12, 7.62, 5.44], "O34": [1.82, 0.74, 11.85], "O35": [9.45, 2.13, 4.65], "O37": [1.96, 1.25, 5.36], "O38": [5.01, 3.86, 1.78], "O43": [10.99, 7.79, 1.66], "O45": [-0.35, 11.82, 8.75], "O46": [10.44, 11.64, 6.42], "O47": [8.74, 4.69, 4.48], "O48": [3.1, 2.14, 1.85], "O51": [6.47, 8.52, 8.19], "O52": [4.45, 7.71, 6.83], "O55": [9.07, 2.37, 7.47], "O57": [3.89, 3.67, 11.03], "O63": [7.85, 4.3, 8.73], "O64": [1.41, 10.63, 5.65], "O65": [8.25, 10.02, 5.14], "O67": [2.26, 0.36, 8.85], "O68": [9.59, 3.16, 10.15], "O70": [3.74, 10.82, 4.55], "O72": [6.02, 12.03, 6.09], "O75": [1.46, 0.27, 2.99], "O79": [3.96, 10.6, 7.5], "O80": [9.88, 0.86, 11.6], "O81": [0.91, 6.64, 6.21], "O82": [2.6, 9.79, 9.8], "O83": [10.33, 9.69, 8.29], "O85": [6.84, 5.78, 2.18], "O86": [4.62, 7.36, 9.63], "O88": [0.69, 2.57, 8.08], "O89": [9.7, 7.82, 4.92], "Si96": [11.13, 11.01, 7.78], "Si98": [2.59, 10.7, 8.36], "Si105": [1.96, -0.1, 4.5], "Si108": [1.7, 1.25, 1.7], "C110": [1.26, 10.19, 7.15]}}, {"charge": "−1", "unpaired_electrons": 1, "carriers": "on or beside the defect", "lowest_of_the_charges_tried_at_fermi_levels": "above 3.11 eV and below 3.40 eV", "formation_energy_in_r2scan_ev": 10.06, "correction_included_in_hse06_ev": 0.1, "bonds_of_the_added_C": "Si at 1.82, Si at 1.82, La at 2.55, La at 3.00 Å", "atoms_with_most_spin": [{"atom": "C110", "spin": 0.76}], "other_minima": [{"uncorrected_energy_over_this_in_hse06_ev": 2.99, "unpaired_electrons": 1, "carriers": "some trapped elsewhere in the film"}], "unpaired_electrons_tried_in_either_method": [1], "starts": {"HSE06": 2, "r²SCAN": 24}, "largest_force_ev_per_angstrom": 0.018, "relaxed_positions_of_atoms_that_moved_over_0.15_angstrom": {"La12": [11.29, 7.53, 8.27], "La16": [11.14, 1.79, 6.3], "O21": [11.86, 5.75, 4.12], "O42": [1.41, 4.21, 6.1], "O44": [10.6, 5.64, 6.62], "O45": [-0.42, 11.9, 8.76], "O46": [10.32, 11.42, 6.63], "O55": [9.04, 2.34, 7.38], "O63": [7.85, 4.3, 8.64], "O67": [2.15, 0.28, 8.9], "O68": [9.55, 3.13, 10.06], "O69": [7.17, 7.26, 10.82], "O73": [5.46, 8.8, 0.04], "O76": [1.47, 7.47, 9.68], "O78": [2.58, 7.75, 11.93], "O79": [3.72, 10.49, 7.52], "O81": [1.01, 6.79, 6.27], "O82": [2.76, 9.75, 10.09], "O83": [10.12, 9.71, 8.64], "O89": [9.6, 7.82, 4.92], "Si96": [11.01, 10.92, 8.04], "Si97": [1.83, 8.57, 10.78], "Si98": [2.49, 10.55, 8.6], "Si106": [8.57, 2.86, 8.81], "Si107": [11.92, 5.87, 5.74], "C110": [1.06, 9.73, 7.81]}}, {"charge": "−2", "unpaired_electrons": 0, "lowest_of_the_charges_tried_at_fermi_levels": "above 3.40 eV", "formation_energy_in_r2scan_ev": 12.73, "correction_included_in_hse06_ev": 0.46, "bonds_of_the_added_C": "Si at 1.77, Si at 1.77, La at 2.43, La at 2.87 Å", "unpaired_electrons_tried_in_either_method": [0], "starts": {"HSE06": 1, "r²SCAN": 7}, "largest_force_ev_per_angstrom": 0.019, "relaxed_positions_of_atoms_that_moved_over_0.15_angstrom": {"La4": [1.65, 7.12, 2.62], "La5": [2.43, 5.51, 10.71], "La10": [2.36, 8.66, 5.98], "La12": [11.35, 7.61, 8.29], "La13": [4.2, 11.2, -0.45], "La16": [11.14, 1.72, 6.31], "O21": [11.85, 5.74, 4.13], "O22": [1.34, 5.12, 8.62], "O34": [1.95, 1.02, 11.59], "O39": [0.94, 8.53, 4.22], "O42": [1.43, 4.2, 6.1], "O44": [10.6, 5.63, 6.64], "O45": [-0.43, 11.86, 8.76], "O46": [10.3, 11.41, 6.63], "O55": [9.03, 2.29, 7.39], "O61": [7.05, 4.5, 11.48], "O63": [7.87, 4.29, 8.61], "O64": [0.83, 11.29, 5.03], "O67": [2.1, 0.22, 8.89], "O68": [9.55, 3.11, 10.06], "O69": [7.18, 7.25, 10.83], "O73": [5.48, 8.81, 0.04], "O74": [7.51, 11.33, 8.36], "O76": [1.45, 7.41, 9.79], "O78": [2.6, 7.77, 11.99], "O79": [3.76, 10.45, 7.59], "O81": [1.0, 6.79, 6.27], "O82": [2.76, 9.72, 10.11], "O83": [10.06, 9.71, 8.58], "O89": [9.53, 7.76, 4.92], "Si96": [11.06, 10.86, 8.02], "Si97": [1.84, 8.56, 10.82], "Si98": [2.41, 10.48, 8.56], "Si106": [8.57, 2.85, 8.8], "Si107": [11.92, 5.86, 5.75], "C110": [1.06, 9.68, 7.75]}}]}